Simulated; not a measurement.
{"step": "RuO3(OH)* + H* → RuO3* + H2O*", "face": "Ru(10-15)", "about": "Part of a network of reactions for the thermal atomic layer deposition of Ru on itself. The slab was cut from the crystal at rev-vdW-DF2's lattice (a = 2.711, c = 4.276 Å), and is 7.2 Å thick, with its lowest 50% of atoms held. It has narrow (0001) terraces, between steps of both close-packed sorts. In rev-vdW-DF2's tests of this slab with Cl, CO and an adatom, a finer k-mesh than the energies' moved an energy of adsorption by up to 0.01 eV (0.6%), a wider cell (where the site was the same) by 0.01 eV (0.6%), and more held layers by 0.13 eV (7.0%), where the percentages are of those energies' mean size.", "method": "Plane-wave PAW DFT in our DFT code. rev-vdW-DF2 made the structures and vibrations, from starts that learned potentials proposed, and r²SCAN+rVV10, optB88-vdW and RPBE are single points on those structures. optB88-vdW is close kin to rev-vdW-DF2, so their agreement shows little, and RPBE has no dispersion, so it binds large fragments too weakly. A star marks what is adsorbed. Each fragment is alone in its cell on a clean face, where a film that grows is crowded and rough. Energies are electronic, with no zero-point energy unless they say so. The slab is Ru80, with its lowest 40 atoms held, in a cell of 1.35 nm² by 22.5 Å, with a dipole correction. Its k-mesh is 2×2 shifted for structures and 3×3 for energies, which are extrapolated from a Gaussian smearing of 0.2 eV. Each energy had a search for lower electronic states. rev-vdW-DF2's also tested for a magnet, and the other methods have spin only where it found one. Wavenumbers are with the slab held still, so by the reduced mass the stretch of a bond to one of its atoms is too low, by up to about half where that atom is much the lighter. Reactants and products are each at their lowest found, and apart, from runs that aren't among those timed here. Atoms count as bonded within 1.22 times the sum of their covalent radii plus 0.1 Å, and hollows of different stacking aren't told apart.", "search": "The learned potential PET-MAD began 36 scans and 80 guesses with the bonds half made, and refined the lowest. Another learned potential climbed from 32 copies of the lowest tops. DFT tried 2 of the lowest paths, and a lower one may exist. Moves between sites and conformers are taken to be faster than the step. One calculator jumped between all these structures, which is the likely cause of any warning on its trajectory's energy.", "known_errors": ["Against 15 barriers of small molecules on Ru, Rh, Ir and NiAl, derived from measurements (three are those of functionals that match molecular beams, one of them RPBE), the mean absolute error was 0.41 eV (46% of the mean size) in rev-vdW-DF2, 0.50 (55%) in r²SCAN+rVV10, 0.35 (39%) in optB88-vdW and 0.16 (18%) in RPBE. On average rev-vdW-DF2 put the 7 from the gas 0.56 eV (77%) too low, the 5 splittings on the surface 0.29 eV (31%) too low and the 3 recombinations 0.28 eV (22%) too high. In rev-vdW-DF2, 29 differences between them of over 0.2 eV (0.87 on average) were 58% off, and 86% had the right sign. So rev-vdW-DF2 missed our pass mark (0.2 eV and 25%, with differences under 50% off and 85% right in sign). RPBE met it. Trends between faces are barely tested. No measured case had a halogen, a precursor or a large ligand, or was on Mo or a silicide.", "In all 26 whole reactions that were checked against tabulated enthalpies (of metal halides, carbonyls and RuO₄), all four methods put the way from the gaseous precursor to the film too far uphill, by a mean 1.6 to 1.9 eV a molecule (47% to 57% of the mean size). Their spread doesn't show this error, and how it's shared among the steps is unknown.", "A random 162 steps were searched again on PET-MAD alone, about three times as hard and from another seed. In rev-vdW-DF2 its top was over 0.1 eV lower (about 14% of a typical barrier) in 24, and that much higher in 11. Only 10 of the lower ones were converged saddles that lead to the products, and those were at most 0.5 eV lower.", "As a test of the program alone, VASP made r²SCAN+rVV10 single points on the same structures for 1099 steps of smaller fragments without spin. Its barriers differed from our DFT code's by a mean 0.004 eV (0.6% of their mean size), and by at most 0.03."], "outcome": "The top is a saddle that was converged on DFT's forces, with a negative curvature along its mode. DFT relaxations from its two sides gave the structures before and after it. Those could stop at 0.05 eV/Å, so either may be a shelf and no true minimum. It's the highest point of a path of several stages, not all of which DFT followed.", "top_above_the_reactants_eV": {"rev-vdW-DF2": 1.15, "r²SCAN+rVV10": 1.3, "optB88-vdW": 1.19, "RPBE": 1.08, "range": "0.22 eV, 19% of their mean size (0.15 eV without RPBE)"}, "reaction_energy_eV": {"rev-vdW-DF2": 0.16, "r²SCAN+rVV10": 0.24, "optB88-vdW": 0.2, "RPBE": -0.08, "range": "0.32 eV, 188% of their mean size (0.08 eV without RPBE)", "signs": "differ, but only by RPBE's"}, "rates": {"about": "By transition-state theory, at kT/h over the highest in free energy of the top and the two sides, with no tunnelling, diffusion or count of equivalent paths. Where two fragments meet, a constant is per site, and is to be multiplied by both coverages. The adsorbate's atoms vibrate harmonically on a rigid slab, with imaginary modes and those under 50 cm⁻¹ raised to that, which understates the entropy of what is loosely bound.", "°C": [200, 300, 400], "forward": {"rev-vdW-DF2_zero_point_change_to_the_top_eV": -0.09, "rev-vdW-DF2_prefactor_over_the_top_at_300_°C_per_s": "1.7e+13", "log10_rate_constant_per_s": {"rev-vdW-DF2": [1.9, 3.9, 5.4], "r²SCAN+rVV10": [0.3, 2.6, 4.2], "optB88-vdW": [1.4, 3.5, 5.1], "RPBE": [2.6, 4.6, 5.9], "range": [2.3, 2.0, 1.7], "range_without_RPBE": [1.6, 1.3, 1.2]}}, "backward": {"rev-vdW-DF2_zero_point_change_to_the_top_eV": -0.19, "rev-vdW-DF2_prefactor_over_the_top_at_300_°C_per_s": "7.3e+11", "log10_rate_constant_per_s": {"rev-vdW-DF2": [3.4, 4.9, 5.9], "r²SCAN+rVV10": [2.6, 4.2, 5.4], "optB88-vdW": [3.3, 4.8, 5.9], "RPBE": [1.6, 3.4, 4.7], "range": [1.8, 1.5, 1.2], "range_without_RPBE": [0.8, 0.7, 0.5]}}}, "in_rev-vdW-DF2": {"apart": {"RuO3(OH)*": "Ru to 5 Ru; O to 1 Ru (×3); O to 2 Ru", "H*": "H to 2 Ru", "RuO3*": "Ru to 5 Ru; O to 2 Ru; O to 1 Ru (×2)", "H2O*": "O to 1 Ru"}, "along_the_path": {"before": {"eV_against_the_top_on_the_structures_mesh": -1.06, "parting_Ru1–O2_Å": 2.15, "forming_O2–H7_Å": 3.21, "bonded": "Ru to 5 Ru; O to 1 Ru (×3); O to 2 Ru; H to 2 Ru"}, "top": {"eV_against_the_top_on_the_structures_mesh": 0.0, "parting_Ru1–O2_Å": 2.03, "forming_O2–H7_Å": 1.48, "bonded": "Ru to 5 Ru; O to 2 Ru; O to 1 Ru (×2); H to 1 Ru"}, "after": {"eV_against_the_top_on_the_structures_mesh": -0.65, "parting_Ru1–O2_Å": 2.3, "forming_O2–H7_Å": 0.99, "bonded": "Ru to 5 Ru; O to 2 Ru; O to 1 Ru (×2)"}}, "at_the_top": {"bonds_to_the_slab_Å": {"Ru1–Ru(s)": [2.68, 2.75, 2.76, 2.88, 2.88], "O4–Ru(s)": [2.02, 2.08], "O5–Ru(s)": [1.86], "O6–Ru(s)": [1.85], "H7–Ru(s)": [1.91]}, "own_bonds_Å": {"Ru1–O2": 2.03, "O2–H3": 0.98, "Ru1–O4": 2.12, "Ru1–O5": 1.92, "Ru1–O6": 1.97}, "bader_charge_e": -1.71, "bader_charges_e": {"Ru1": 1.1, "O2": -0.97, "H3": 0.55, "O4": -0.86, "O5": -0.79, "O6": -0.81, "H7": 0.08}, "work_function_eV": {"clean": 4.87, "with_it": 5.22}, "d_band_centre_of_the_bonded_atoms_when_clean_eV": -1.47, "largest_move_of_a_slab_atom_Å": 0.1, "wavenumbers_cm-1": "1082i 90 114 136 160 190 236 251 259 339 392 425 465 470 473 578 589 638 770 897 3533", "structure_Å": "Ru1 0.00 0.00 0.88; O2 -1.14 -1.44 1.76; H3 -0.54 -2.18 2.00; O4 -1.83 1.07 0.79; O5 0.99 1.59 1.34; O6 1.46 -1.19 1.47; H7 -2.17 -1.97 0.84; Ru(s) -0.08 1.32 -1.54; Ru(s) 0.19 -1.38 -1.48; Ru(s) -2.13 -0.24 -0.72; Ru(s) 2.16 1.63 -0.10; Ru(s) 2.46 -1.14 -0.08; Ru(s) -2.39 2.41 -0.71; Ru(s) -1.88 -2.98 -0.75"}}, "run_times": ["a search for a fragment's poses with the learned potential PET-MAD (86 atoms): 1,066 s on 16 vCPUs (Intel Xeon).", "a search for a step's saddles with the learned potential PET-MAD (87 atoms): 4,904 s on 16 vCPUs (Intel Xeon).", "rev-vdW-DF2 search for a saddle and its ends in our DFT code, with the learned potential PET-MAD choosing the steps, 2 runs (87 atoms): 757 to 8,822 s each on 16 vCPUs (AMD EPYC, Intel Xeon).", "rev-vdW-DF2 relaxation of a slab in our DFT code (80 atoms): 45 s on 16 vCPUs (AMD EPYC).", "rev-vdW-DF2 single point on a slab in our DFT code, with a search for lower electronic states, 3 runs (80 to 87 atoms): 29 to 509 s each on 16 vCPUs (AMD EPYC).", "r²SCAN+rVV10 single point on a slab in our DFT code, with a search for lower electronic states, 2 runs (80 to 87 atoms): 156 to 580 s each on 16 vCPUs (AMD EPYC, Intel Xeon).", "optB88-vdW single point on a slab in our DFT code, with a search for lower electronic states, 2 runs (80 to 87 atoms): 54 to 62 s each on 16 vCPUs (AMD EPYC).", "RPBE single point on a slab in our DFT code, with a search for lower electronic states, 2 runs (80 to 87 atoms): 37 to 44 s each on 16 vCPUs (AMD EPYC).", "searches for saddles and their ends with a learned potential, and not DFT (87 atoms): 27 s on one shared H100.", "rev-vdW-DF2 force constants of an adsorbate by finite differences in our DFT code, 2 runs (87 atoms): 589 to 1,190 s each on 16 vCPUs (AMD EPYC, Intel Xeon)."]}